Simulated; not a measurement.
{"formula": "MgFeIr4Ga2", "space_group": "P4/mmm", "property": "surface energy and work function", "of": {"face": "(0 0 1)", "terminations": ["2 Ir, with FeGa at 1.47 Å beneath it as cut", "MgGa, with 2 Ir at 1.55 Å beneath it as cut"]}, "method": {"name": "r²SCAN on a slab", "program": "dft", "known_error": "In our r²SCAN tests on four faces of Fe and Ni, work functions were 0.25 to 1.0 eV too low, and Fe's mean surface energy matched measurement; other magnets' are untested."}, "notes": ["The slab was started in the crystal's magnetic order, and no other was tried at the face.", "The surface stress is rough: in our test on one face of a metal, it went from 0.8 to 1.9 N/m with the mesh and the thickness.", "The moments are sizes, for each element's outermost atoms, however deep those lie. Each is within a sphere whose radius is about 0.4 of its atom's shortest bond, so a change in that bond at the face changes the value by that alone.", "The slab's two sides differ, so its energy and stress are their means, and any pair of numbers is in the order of the terminations.", "The slab is bare and stoichiometric. A learned potential (PET-OMat) chose its cut and starting positions, from which r²SCAN relaxed it, with its middle held. A reconstruction may have been missed, and no other thickness was tried.", "The values leave out spin–orbit coupling.", "The remaining notes are on the crystal's structure and ground state.", "r²SCAN can give a metal moments that are too large, or that the real one lacks, and can choose the wrong order."], "structure": {"cell": {"a": 4.276, "c": 6.046}, "sites": [["Mg", "1a", 0, 0, 0], ["Fe", "1d", 0.5, 0.5, 0.5], ["Ir", "4i", 0, 0.5, 0.257], ["Ga", "1b", 0, 0, 0.5], ["Ga", "1c", 0.5, 0.5, 0]], "relaxed_in": "r²SCAN", "starting_structure": "a calculated one from the Open Quantum Materials Database", "slab": {"atoms": 16, "thickness_A": 12.1, "surface_cell": {"a": 4.28, "b": 4.28, "gamma": 90.0}}}, "values": {"mean_surface_energy_J_per_m2": 2.42, "work_function_eV": [4.75, 2.87], "mean_tensile_surface_stress_averaged_over_directions_N_per_m": 2.6, "outer_atoms_move_out_from_slab_middle_A": [{"Ir": -0.09}, {"Mg": 0.1, "Ga": -0.13}], "moment_within_spheres_of_topmost_atoms_μB": [{"Fe": 3.31}, {"Fe": 3.36}], "their_moment_within_spheres_in_the_crystal_μB": [{"Fe": 3.39}, {"Fe": 3.39}]}, "ground_state": {"method": "r²SCAN", "program": "dft", "energy_above_hull_meV_per_atom": 0, "magnetic_order": "ferromagnetic"}, "notes_on_the_results": {"notes": ["The cut breaks 21.9 Ir–Ga (2.64 Å), 21.9 Mg–Ir (2.64 Å), 10.9 Ir–Ir (3.11 Å), 5.5 Fe–Ga (3.02 Å) and 5.5 Mg–Ga (3.02 Å) bonds per nm², for the two new faces together.", "Another cut of this face gives 2.3 J/m²."]}, "run_times": {"this_property": ["The learned potential PET-OMat, first guess at the structure, which DFT may not use (8 atoms): 6 s on 4 vCPUs (AMD EPYC).", "The learned potential PET-OMat, screening and relaxations of candidate slabs, 4 runs (at most 96 atoms): from 19 s (1 face) to 1.9 min (13 faces) on 16 vCPUs, summing to 3.2 min.", "r²SCAN relaxation in a fixed cell, 6 runs (spin-polarised, cell with vacuum): from 69 s (24 atoms, 54 k-points, 4 steps) to 5.0 min (48 atoms, 25 k-points, 5 steps) on 16 vCPUs (Intel Xeon), summing to 13 min.", "r²SCAN single point, 11 runs (spin-polarised): from 16 s (8 atoms, 1,872 k-points) to 6.2 min (48 atoms, 56 k-points, cell with vacuum) on 16 vCPUs (Intel Xeon), summing to 22 min.", "Together these used 10 vCPU-hours.", "These runs were for 6 cuts of its faces together."]}}